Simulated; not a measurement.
{"formula": "MgHf4Ru5", "space_group": "P4/mmm", "property": "orbital make-up of the electronic states", "method": {"name": "r²SCAN, with Löwdin's projections of the states", "program": "our DFT code", "known_error": "In our tests on 61 crystals, our DFT code and VASP agreed within 0.05 eV on a centre and 1 point on a share nine times in ten, but another choice of orbitals often changes a share by 10 to 60% of itself, and typically moves a centre by 0.1 eV, or by 0.3 for an early metal's d and 0.7 for a metal's p."}, "notes": ["Our DFT code projects the states on free atoms' orbitals, made orthogonal by Löwdin's method, and our own script averages over energy, so counts and shares are approximate.", "A shell's centre is the mean energy of the middle 80% of its filled states, over all its element's atoms, and its marks are the means around their 10% and 90% points. Its count includes its share of the bonds, so a formally empty shell has one too.", "Energies are from the Fermi level, and states are counted down to −12 eV, or −17 for Hf 5d. A shell may have gaps between its marks, so its centre is a mean and needn't be a level. Weight in a distant band can pull a mark far out, and the centre too.", "Densities of states are of both spins, and are converged to about 5%, except beside narrow peaks and in dips. Those at the Fermi level are averaged over about 0.1 eV, so beside a steep edge they take in its tail.", "The rest of the states lies in shells that aren't named, such as most elements' outer s, or in no orbital, as between the atoms. Most metals' empty p shells aren't projected on, so their neighbours' counts and shares take in part of that weight.", "These states are calculated without spin–orbit coupling, which would split Hf 5d."], "values": {"filled_shells": {"Hf 5d": {"electrons_per_atom": 2.9, "centre_eV": -2.63, "lower_mark_eV": -4.3, "upper_mark_eV": -0.8}, "Ru 4d": {"electrons_per_atom": 7.5, "centre_eV": -2.2, "lower_mark_eV": -3.9, "upper_mark_eV": -0.7}}, "states_at_the_fermi_level_per_eV_per_atom": 0.36, "mean_states_per_eV_per_atom_in_ranges_from_the_fermi_level": {"−1.5 to 0 eV": 1.01, "−0.3 to 0 eV": 0.43, "0 to 0.3 eV": 0.29, "0 to 1.5 eV": 0.33}, "shares_at_the_fermi_level_percent": {"Ru 4d": 46, "Hf 5d": 27, "the rest": 27}, "states_at_the_fermi_level_per_eV_per_atom_of_its_element": {"Hf 5d": 0.25, "Ru 4d": 0.33}}, "structure": {"cell": {"a": 3.22, "c": 15.94}, "sites": [["Mg", "1a", 0, 0, 0], ["Hf", "2g", 0, 0, 0.1923], ["Hf", "2g", 0, 0, 0.3975], ["Ru", "1d", 0.5, 0.5, 0.5], ["Ru", "2h", 0.5, 0.5, 0.1006], ["Ru", "2h", 0.5, 0.5, 0.2995]], "relaxed_in": "r²SCAN", "starting_structure": "a calculated one from the Alexandria database"}, "ground_state": {"method": "r²SCAN", "program": "our DFT code", "energy_above_hull_meV_per_atom": 27, "magnetic_order": "none"}, "notes_on_the_results": {"notes": ["Within 1.5 eV of the Fermi level the density of states, per eV and atom and averaged over about 0.1 eV, is highest (1.47) at the lower end of that range. Within 1.5 eV of the Fermi level it is lowest (0.18) at +0.55 eV."]}, "run_times": {"this_property": ["Our DFT code, r²SCAN single point with density of states (10 atoms, 363 k-points, 2,000-point k-mesh for the density of states): 24 s on 16 vCPUs (AMD EPYC)."]}}